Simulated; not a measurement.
{"formula": "CdGaSbS", "space_group": "R3m", "property": "doping limits", "method": {"name": "r²SCAN+rVV10 supercells of the charged native defects, at one k-point, corrected for their size, and set against HSE06's band edges", "program": "VASP 6.6.1, with our DFT code for the band edges and the permittivity, and pydefect 0.10.1 for the correction", "known_error": "Where two crystals' limits differed by 0.75 eV or more, the one with the lower value had reached the higher measured carrier density in 26 of 26 p-type pairs, mostly against three oxides, and 36 of 47 n-type ones, and in wide gaps the limits can be too hopeful by 0.7 eV or more."}, "notes": ["The limits are from vacancies of Cd, Ga, Sb and S; interstitial Cd, Ga, Sb and S; the antisites S on Sb, S on Cd, S on Ga, Sb on Cd, Sb on Ga, Cd on S, Cd on Sb, Ga on S, Ga on Cd, Sb on S, Cd on Ga and Ga on Sb. Net charges are in brackets, with any spin. With its electrons paired, each is taken at its usual charges, or, if it has none, at growing charges of both signs, up to one that is too great for it, and beyond 4 only as far as its ions' full charges lead. Unpaired electrons are tried where one of those states has a level for them. A listed state needn't be the defect's stable one anywhere in the gap, and at a high charge may include carriers that the host traps beside it. The supercell has 48 atoms, and its images lie 11.2 Å apart. There, at one mean-value k-point, away from Γ, VASP relaxed 113 defect structures with PBEsol, and then, with r²SCAN+rVV10, each defect's best at each charge that it held. A relaxation stops, often at its first step in the second functional, once it is predicted to gain under 4 meV more in the first or 8 meV in the second, and that gain is counted. One that runs out of steps may have up to 50 meV left. The size correction (after Kumagai and Oba) uses a static permittivity of 11.7 to 12.4 by axis.", "A limit is the Fermi level at which the first of these native defects costs nothing, and says nothing of whether a dopant dissolves or is shallow.", "The remaining notes are on the crystal's structure and ground state.", "Without spin–orbit coupling, a narrow gap in r²SCAN+rVV10 of a compound of Sb, Te, Hg or Tl can be too wide as well as too narrow.", "With spin–orbit coupling a gap in r²SCAN+rVV10 is usually too narrow, so it needn't be nearer the real one than the gap without."], "caution": "Some of these results are doubtful; see the notes after them.", "structure": {"cell": {"a": 4.239, "c": 20.65}, "sites": [["Cd", "3a", 0, 0, 0], ["Ga", "3a", 0, 0, 0.489], ["Sb", "3a", 0, 0, 0.8655], ["S", "3a", 0, 0, 0.3762]], "relaxed_in": "r²SCAN+rVV10", "starting_structure": "a calculated one, made by putting other elements into a structure from the Materials Project or the Crystallography Open Database and relaxing it with the learned potential PET-OMat"}, "values": {"host_band_gap_eV": 0.91, "p_type_limit_above_valence_band_eV": -0.53, "n_type_limit_below_conduction_band_eV": -0.19, "growth_for_these_limits": "the best for each doping"}, "ground_state": {"method": "r²SCAN+rVV10", "program": "our DFT code", "energy_above_hull_meV_per_atom": 14, "magnetic_order": "none"}, "repeats": [{"of": "the study of doping limits", "report": ["With r²SCAN+rVV10, our DFT code recomputed the defects that set a limit in VASP, or come within 0.15 eV of that, on VASP's structures, with its own PAW files and elemental energies. The conditions of growth, the permittivity and HSE06's shift of the band edges weren't recomputed. Our DFT code's orbitals weren't examined, so VASP's runs decide which states count, and which of them move with a band edge. VASP's values are in brackets. Counted from its band edge into the gap, the p-type limit is −0.44 eV (−0.53) and the n-type limit is −0.22 eV (−0.19)."], "run_times": {"this_calculation": ["Our DFT code, r²SCAN+rVV10 single point, 6 runs (1 k-point): from 34 s to 42 s (both of those: 48 atoms, charged cell) on 4 vCPUs (Intel Xeon), summing to 3.9 min.", "pydefect, finite-size charge corrections, 5 runs: 2 s each on 4 vCPUs (AMD EPYC), summing to 10 s.", "Our DFT code, r²SCAN+rVV10 single point with band energies (4 atoms, 196 k-points, bands at 4 k-points): 9 s on 4 vCPUs (Intel Xeon).", "Together these used 17 vCPU-minutes."]}}], "notes_on_the_results": {"notes": ["Aligned by the mean electrostatic potential, HSE06's valence-band top lies 0.17 eV below r²SCAN+rVV10's, and its conduction-band bottom 0.24 eV above r²SCAN+rVV10's, whose gap is 0.50 eV with the supercell's settings. These values leave out spin–orbit coupling, which narrows the ground state's gap by 0.20 eV. The chemical potentials are bounded by the crystal's competing phases, calculated in our DFT code with r²SCAN+rVV10 at 0 K. Any lower form of its own formula is ignored. These energies put the crystal 14 meV per atom above its competing phases of other formulas, which is within the functional's error, so it is taken as level with them, which narrows the chemical potentials' range or fixes them.", "p-type limit: −0.53 eV, counted from the valence-band top into the gap, and so inside the band. Only with the Fermi level there would S on Sb (+) and Sb on Ga (2+) cost nothing. This is with chemical potentials, counted from the elements at 0 K, of −0.14 eV for Cd, −0.39 eV for Ga, −0.02 eV for Sb and −1.43 eV for S, in equilibrium with solid CdS from the Materials Project, solid GaSb from the Materials Project and solid CdSb from the Materials Project.", "In that growth, with the Fermi level at the valence-band top, the formation energies, in the order in which the donors would pin it, are 0.53 eV for S on Sb (+), 1.06 eV for Sb on Ga (2+), 0.57 eV for Ga on Cd (+), 1.42 eV for interstitial Cd (2+), 1.83 eV for Cd on S (2+), 1.94 eV for the S vacancy (2+), 2.96 eV for interstitial Ga (3+), 3.24 eV for the Sb vacancy (3+), 3.33 eV for Ga on S (3+), 3.45 eV for interstitial Sb (3+), 2.39 eV for interstitial Ga (2+, spin 1/2), 3.60 eV for Cd on Sb (3+), 1.36 eV for Sb on Ga (+, spin 1/2), 2.91 eV for Cd on Sb (2+, spin 1/2), 3.33 eV for Ga on S (2+, spin 1/2), 1.77 eV for Sb on Cd (+), 3.55 eV for interstitial Sb (2+, spin 1/2), 1.81 eV for interstitial Ga (+), 2.07 eV for Cd on S (+, spin 1/2), 2.26 eV for interstitial Cd (+, spin 1/2), 2.49 eV for Ga on S (+), 2.54 eV for Cd on Sb (+), 2.76 eV for the Sb vacancy (+), 2.98 eV for S on Ga (+) and 3.07 eV for interstitial Sb (+). Where a defect costs more at a greater charge, by these energies it never takes that charge with the Fermi level in the gap. S on Sb (+) has 3 Ga at 2.47 Å and 1 Cd at 2.76 Å, where Sb had 3 Ga at 2.60 Å and 1 Cd at 2.78 Å.", "n-type limit: −0.19 eV, counted from the conduction-band bottom into the gap, and so inside the band. Only with the Fermi level there would Sb on S (−) cost nothing. By HSE06's edges that is too near the edge to tell whether n-type doping is hindered. This is with chemical potentials, counted from the elements at 0 K, of −0.35 eV for Cd, −0.33 eV for Ga, −0.09 eV for Sb and −1.22 eV for S, in equilibrium with solid CdS from the Materials Project, solid GaSb from the Materials Project, solid GaS from the Materials Project and solid CdGa₂S₄ from the Materials Project.", "In that growth, with the Fermi level at the conduction-band bottom, the formation energies, in the order in which the acceptors would pin it, are 0.19 eV for Sb on S (−), 0.39 eV for the Cd vacancy (2−), 0.46 eV for Cd on Ga (−), 1.38 eV for the Ga vacancy (3−), 1.13 eV for Ga on Sb (2−), 1.23 eV for the Ga vacancy (2−, spin 1/2), 1.68 eV for the S vacancy (2−), 2.67 eV for the S vacancy (3−, spin 1/2), 2.68 eV for the Sb vacancy (3−), 2.95 eV for Ga on S (3−), 3.35 eV for Cd on Sb (3−), 1.13 eV for Ga on Cd (−), 2.41 eV for Ga on S (2−, spin 1/2), 2.49 eV for the Sb vacancy (2−, spin 1/2), 5.14 eV for Cd on S (4−), 3.94 eV for Cd on S (3−, spin 1/2), 1.40 eV for Ga on Sb (−, spin 1/2), 2.86 eV for Cd on Sb (2−, spin 1/2), 2.90 eV for interstitial S (2−), 3.11 eV for Cd on S (2−), 1.67 eV for the S vacancy (−, spin 1/2), 5.81 eV for interstitial Sb (3−), 2.27 eV for the Sb vacancy (−), 4.56 eV for interstitial Sb (2−, spin 1/2), 2.32 eV for Ga on S (−), 2.53 eV for interstitial Sb (−), 2.59 eV for Cd on Sb (−), 3.06 eV for Cd on S (−, spin 1/2) and 3.15 eV for interstitial S (−, spin 1/2). Where a defect costs more at a greater charge, by these energies it never takes that charge with the Fermi level in the gap. For a lower form of interstitial Sb (3−) there is only a rough estimate from PBEsol, by which it would pin the Fermi level later. Sb on S (−) has 1 Ga at 2.52 Å and 3 Cd at 2.71 Å, where S had 1 Ga at 2.33 Å and 3 Cd at 2.60 Å.", "S on Cd (4+), S on Cd (2+), S on Cd (3+), S on Cd (+), S on Ga (3+), S on Ga (2+), Sb on Cd (3+), Sb on Cd (2+), Cd on S (4+), Cd on S (3+), Cd on Sb (5+), Cd on Sb (4+), Ga on S (5+) and Ga on S (4+) are left out, since each doesn't hold that charge here, and takes electrons from the valence band or from distant atoms. Whether a defect holds a charge was tested only in PBEsol or r²SCAN, so a state that is left out might be held with the Fermi level between r²SCAN's band edge and HSE06's. The p-type limit lies beyond r²SCAN's own band edge, so such a state could pin the Fermi level sooner. A hole or an electron in a wide orbital that is made of a band's own states is taken to move with that band's edge from r²SCAN to HSE06. The formation energies above include that change, which is 0.24 eV for interstitial Cd (+, spin 1/2), 0.34 eV for interstitial Ga (3+), 0.17 eV for interstitial Ga (2+, spin 1/2), 0.34 eV for Cd on Sb (3+), 0.17 eV for Cd on Sb (2+, spin 1/2), 0.17 eV for Ga on S (2+, spin 1/2), 0.24 eV for the S vacancy (3−, spin 1/2), 0.47 eV for interstitial Sb (3−) and 0.47 eV for Cd on S (4−)."]}, "run_times": {"this_property": ["Our DFT code, r²SCAN single point, 2 runs (4 atoms): 6 s (108 k-points) and 8 s (392 k-points) on 4 vCPUs (AMD EPYC).", "Our DFT code, r²SCAN single point with band energies, 4 runs (4 atoms): from 5 s (196 k-points, bands at 4 k-points) to 13 s (242 k-points, bands at 150 k-points) on 4 vCPUs (AMD EPYC), summing to 32 s.", "Our DFT code, HSE06 single point with band energies (4 atoms, 196 k-points, bands at 1 k-point): 36 s on 16 vCPUs (AMD EPYC).", "Our DFT code, r²SCAN DFPT Γ-point phonons, permittivity and Born charges with their ground state (4 atoms, 392 k-points, further k-points of its own for the field's response): 1.7 min on 4 vCPUs (AMD EPYC).", "pydefect, finite-size charge corrections, 169 runs: 2 to 3 s each on 4 vCPUs, summing to 5.9 min.", "Its runs, timed or not, include those on the perfect crystal, and any on an element, but not those behind its hull of competing phases."]}}